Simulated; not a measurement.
{"series": "Hf0.5Zr0.5O2 with 2n Gd on cation sites, n Ce on cation sites and n anion vacancies, in a cell of 32 formula units, stress-free", "what_changes": "the number n", "about": "These values are gathered from the members' own records, and the series may have further members that aren't given here. A pair of members is compared in the methods that have both. The methods disagree on it if two put it in opposite orders, each by more than any stated margin, and it's otherwise too close to tell if one is within that margin. Signs are counted likewise. A percentage is null where the mean size is within the margin. Agreement between methods doesn't show that they're right.", "quantities": [{"quantity": "the monoclinic (P2₁/c) phase's energy over the polar phase's, in meV per formula unit"}, {"quantity": "the tetragonal (P4₂/nmc) phase's energy over the polar phase's, in meV per formula unit"}, {"quantity": "the polar phase's gap, in eV", "methods_and_checks": ["DFT, from structures that the learned potential PET-MAD proposed. Each semilocal functional has its own relaxations, and any other method is a single point on those of r²SCAN+rVV10. The gap counts a defect's level. The nearest checks against measurements follow. The HSE06 gap, against a film of Hf0.5Zr0.5O2: 6% too high on 1 value (mark 10%). This met our marks."], "agreement": {"margin": 0.03, "all methods": {"on_each_pair's_order": {"agree": 3, "disagree": 0}}, "r²SCAN against r²SCAN+rVV10": {"on_each_pair's_order": {"agree": 3, "disagree": 0}, "mean_difference": -0.0233, "mean_absolute_difference_as_percent_of_the_mean_size": 0.8}, "HSE06 against r²SCAN+rVV10": {"on_each_pair's_order": {"agree": 3, "disagree": 0}, "mean_difference": 1.41, "mean_absolute_difference_as_percent_of_the_mean_size": 47.1}, "PBEsol against r²SCAN+rVV10": {"on_each_pair's_order": {"agree": 1, "disagree": 0}, "mean_difference": -0.395, "mean_absolute_difference_as_percent_of_the_mean_size": 11.9}, "LDA against r²SCAN+rVV10": {"on_each_pair's_order": {"agree": 1, "disagree": 0}, "mean_difference": -0.365, "mean_absolute_difference_as_percent_of_the_mean_size": 11.0}}}, {"quantity": "the barrier to uniform reversal by the tetragonal structure, in meV per formula unit"}, {"quantity": "the barrier to uniform reversal across the cation planes, in meV per formula unit"}, {"quantity": "the barrier on the lowest free path found, in meV per formula unit"}, {"quantity": "the polarisation that reverses by the tetragonal structure, in μC/cm²", "methods_and_checks": ["DFT, from structures that the learned potential PET-MAD proposed. Each semilocal functional has its own relaxations, and any other method is a single point on those of r²SCAN+rVV10. The nearest checks against measurements follow, for r²SCAN+rVV10. The polarisation by the tetragonal route, against spontaneous ones inferred from Y-doped HfO2 films: 12% off on 3 values (mark 20%). This met our marks. That polarisation, against √3 times the remanent one of (111) HfO2 films with Ce, Y or Zr: 2.1 times as large on 5 values (mark 20%); the changes are 46% off; 2 of 2 go the right way. This missed our marks. A remanent value counts only the part of a film that is polar and switches."], "agreement": {"margin": 0.3, "all methods": {"on_each_pair's_order": {"agree": 1, "disagree": 0}}, "r²SCAN against r²SCAN+rVV10": {"on_each_pair's_order": {"agree": 1, "disagree": 0}, "mean_difference": -1.7, "mean_absolute_difference_as_percent_of_the_mean_size": 3.4}, "PBEsol against r²SCAN+rVV10": {"on_each_pair's_order": {"agree": 1, "disagree": 0}, "mean_difference": 0.6, "mean_absolute_difference_as_percent_of_the_mean_size": 1.2}, "LDA against r²SCAN+rVV10": {"on_each_pair's_order": {"agree": 1, "disagree": 0}, "mean_difference": 2.25, "mean_absolute_difference_as_percent_of_the_mean_size": 4.5}}}, {"quantity": "the polarisation that reverses across the cation planes, in μC/cm²", "methods_and_checks": ["DFT, from structures that the learned potential PET-MAD proposed. Each semilocal functional has its own relaxations, and any other method is a single point on those of r²SCAN+rVV10. The nearest checks against measurements follow, for r²SCAN+rVV10. The polarisation by the tetragonal route, against spontaneous ones inferred from Y-doped HfO2 films: 12% off on 3 values (mark 20%). This met our marks. That polarisation, against √3 times the remanent one of (111) HfO2 films with Ce, Y or Zr: 2.1 times as large on 5 values (mark 20%); the changes are 46% off; 2 of 2 go the right way. This missed our marks. A remanent value counts only the part of a film that is polar and switches."]}]}